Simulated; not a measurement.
{"formula": "TlSbH2F8", "space_group": "C2/m", "property": "Mössbauer parameters", "of": {"nucleus": "121Sb"}, "method": {"name": "r²SCAN+rVV10", "program": "dft", "known_error": "In our tests its isomer shifts missed 16 measured ones by 0.5 mm/s on average, and its quadrupole couplings missed 83 measured ones of various elements, three of them Sb's, by 10% in the median."}, "notes": ["The parameters are for atoms at rest. Velocities are for the γ ray of 37.13 keV. The coupling is eQVzz, for the ground level's tabulated quadrupole moment Q of −543 mb (Stone, IAEA, INDC(NDS)-0833, 2021).", "The isomer shift is against InSb, from the density at the nucleus by a straight line that is fitted to the measured shifts of 16 sites. In our tests that line put InSb itself at +0.47 mm/s, and not at zero. How well it ranks similar crystals hasn't been tested.", "Spin–orbit coupling is left out, which can move the gradients at and beside Tl and Sb. In our tests it moved some heavy elements' by next to nothing, and Bi's in Bi₂Se₃ by over half.", "The remaining notes are on the crystal's structure and ground state.", "Without spin–orbit coupling, the gap in r²SCAN+rVV10 of a halide of Tl or Pb is typically about 10% too narrow."], "caution": "The crystal's structure or ground state is in some doubt; see the notes after the results.", "structure": {"cell": {"a": 8.322, "b": 5.456, "c": 7.797, "beta": 101.18}, "sites": [["Tl", "2a", 0, 0, 0], ["Sb", "2c", 0, 0, 0.5], ["H", "4i", 0.3268, 0, 0.7628], ["F", "4i", 0.2323, 0, 0.5392], ["F", "4i", 0.3272, 0, 0.8842], ["F", "8j", 0.0102, 0.2399, 0.6773]], "relaxed_in": "r²SCAN+rVV10", "starting_structure": "a calculated one from the Alexandria database"}, "values": {"sites": {"Sb": {"isomer_shift_mm_per_s": 9.9, "quadrupole_coupling_mm_per_s": 1.26, "Vzz_1e21_V_per_m2": -2.88, "asymmetry": 0.28, "Vzz_axis": "at 46° to its shortest bond (to F)"}}}, "ground_state": {"method": "r²SCAN+rVV10", "program": "dft", "energy_above_hull_meV_per_atom": 43, "magnetic_order": "none"}, "notes_on_the_results": {"notes": ["By Löwdin's projections, Sb's valence shell holds 0.88 s and 1.47 p electrons, of which the p orbital along the axis of Vzz holds 0.50 electrons, and the two across it 0.49 each on average. These counts move charge from anions to cations, so they compare only between sites with like neighbours, and to about 0.03 electron. In our tests an imbalance of under 0.2 electron followed the gradient poorly. In a few test crystals an s electron was worth about −19 mm/s of shift, and a p electron +1.", "The remaining notes are on the crystal's structure and ground state.", "The crystal's relaxation began in space group P-1 with 12 atoms in the primitive cell, and ended within 0.03 Å of the higher symmetry of space group C2/m.", "The crystal's strongest bonds, judged by their lengths, formed layers before its relaxation, and now form a three-dimensional network."]}, "run_times": {"this_property": ["r²SCAN+rVV10 single point with electric field gradients (12 atoms, 256 k-points): 8 s on 16 vCPUs (Intel Xeon).", "r²SCAN+rVV10 single point (12 atoms, 256 k-points): 15 s on 16 vCPUs (Intel Xeon).", "Together these used 6.1 vCPU-minutes."]}}